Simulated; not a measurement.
{"formula": "PuZrH4", "space_group": "P4/mmm", "property": "magnetic ground state among collinear orders", "method": {"name": "r²SCAN", "program": "dft", "known_error": "On compounds of Ce, Yb and the actinides in our tests, it told rightly whether a magnet has a net moment or is an antiferromagnet in 29 of 41, and gave moments to 30 of 43 that have no magnetic order."}, "notes": ["The moments are spins alone, and a site's is that within a sphere whose radius is about 0.4 of its atom's shortest bond.", "The values with spin–orbit coupling rest on a further run, with no atom moved and the spins started along c. All the others leave it out. A small change in an actinide's spin doesn't show that the coupling matters little.", "A partly filled 5f shell has several states in r²SCAN, and a calculation can end in one that is up to 0.1 eV per atom above the lowest, with another gap and another ranking of the magnetic orders. In our tests, r²SCAN's volumes for metals with moments on plutonium ran from 6% too small to 10% too large.", "The moments on plutonium are the spins alone, without the orbital moment, which opposes the spin and is usually as large or larger. The real moments on plutonium, and their order, may be quite different, and in many such metals they vanish. With five 5f electrons plutonium's real moment is about 1 μB at most, and with six it is zero, so a larger spin here doesn't mean a larger real moment.", "The fillings of the 5f orbitals in these states weren't compared, so some of the difference between them may not be a coupling of the spins.", "DFT can miss strong correlation in the 5f bands of plutonium, so the real states at the Fermi level may be quite different.", "r²SCAN can give a metal moments that are too large, or that the real one lacks, and can choose the wrong order."], "caution": "Some of these results are doubtful; see the notes after them.", "values": {"magnetic_order": "antiferromagnetic", "kind_of_order_is_decided_in_this_method": true, "net_moment_μB_per_formula_unit": 0.0, "site_moments_μB": {"Pu": [4.39, -4.39]}, "with_spin_orbit": {"sizes_of_spin_moments_μB": {"Pu": 4.18}}, "without_it_on_the_same_k_points": {"sizes_of_spin_moments_μB": {"Pu": 4.39}}, "list_of_orders": [{"order": "the ground state's order (spins opposed in half of the Pu–Pu pairs at 3.46 Å and none at 5.37 Å)", "energy_meV_per_magnetic_atom": -19.0}, {"order": "spins opposed in half of the Pu–Pu pairs at 3.46 Å and half at 5.37 Å", "energy_meV_per_magnetic_atom": -9.0}, {"order": "spins opposed in half of the Pu–Pu pairs at 3.46 Å and all at 5.37 Å", "energy_meV_per_magnetic_atom": -4.2}, {"order": "parallel spins", "energy_meV_per_magnetic_atom": 0}, {"order": "spins opposed in all of the Pu–Pu pairs at 3.46 Å and none at 5.37 Å", "energy_meV_per_magnetic_atom": 55}]}, "structure": {"cell": {"a": 3.461, "c": 5.364}, "sites": [["Pu", "1a", 0, 0, 0], ["Zr", "1d", 0.5, 0.5, 0.5], ["H", "4i", 0, 0.5, 0.2824]], "relaxed_in": "r²SCAN", "starting_structure": "a calculated one from the Alexandria database"}, "ground_state": {"method": "r²SCAN", "program": "dft", "energy_above_hull_meV_per_atom": 39}, "notes_on_the_results": {"notes": ["By their coarse meshes of k-points, the list's energies can be several meV off.", "Spins are opposed in half of the Pu–Pu pairs at 3.46 Å and in all at 4.90 Å. The spins form alternating (100) layers, 3.5 Å apart.", "This is the lowest state found from seven collinear starts. The list's distances and energies, per Pu, are from rougher runs with fewer k-points, on the structure relaxed from parallel spins. With the two compared states relaxed and with the full k-points, this state lies 21 meV per Pu below parallel spins. The list leaves out further states, from +73 up.", "In its magnetic order, a distortion strains the crystal by up to 0.6% and shifts atoms by up to 0.02 Å, which is averaged out in the structure that is given."]}}